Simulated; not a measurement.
{"formula": "Ba3CuRu2O9", "space_group": "P2_1/m", "property": "band gap and magnetic moments under pressure", "method": {"name": "r²SCAN, from cells of slightly less and more volume with the shape and atoms relaxed, at 0 K", "program": "dft", "known_error": "In our tests of r²SCAN on nine mostly stiff crystals without moments, the gap's dE/d ln V was on average 1.0 eV from the measured one and its dE/dP 7 meV per GPa, though a soft crystal's error per GPa can be many times that, and those tests say nothing of a magnet's slopes."}, "notes": ["The remaining notes are on the crystal's structure and ground state.", "r²SCAN can choose the wrong magnetic order, or give one to a crystal that really has none."], "caution": "Some of these results are doubtful; see the notes after them.", "values": {"gap_slope_with_pressure_meV_per_GPa": null, "gap_slope_with_log_volume_eV": null, "least_direct_gap_slope_with_log_volume_eV": -0.17, "log_moment_slope_with_log_volume": 0.14, "hydrostatic_bulk_modulus_GPa": 108}, "structure": {"cell": {"a": 5.652, "b": 14.194, "c": 5.85, "beta": 118.83}, "sites": [["Ba", "2e", 0.0319, 0.25, 0.0428], ["Ba", "4f", 0.3123, 0.5917, 0.6422], ["Cu", "2a", 0, 0, 0], ["Ru", "4f", 0.3643, 0.1534, 0.709], ["O", "2e", 0.0639, 0.25, 0.5674], ["O", "2e", 0.5095, 0.25, 0.0089], ["O", "2e", 0.5131, 0.25, 0.5584], ["O", "4f", 0.2001, 0.0782, 0.8648], ["O", "4f", 0.2123, 0.0837, 0.3982], ["O", "4f", 0.2919, 0.5921, 0.1296]], "relaxed_in": "r²SCAN", "starting_structure": "a calculated one from the Materials Project"}, "ground_state": {"method": "r²SCAN", "program": "dft", "energy_above_hull_meV_per_atom": 0, "band_gap_eV": 1.0, "magnetic_order": "antiferromagnetic", "kind_of_order_is_decided_in_this_method": false}, "notes_on_the_results": {"notes": ["With 2% less and more volume (steps of 0.02 in ln V), and the shape and atoms relaxed, in the same magnetic order, the pressure changes by +2.28 and −2.02 GPa, which is a bulk modulus of 108 GPa. Each 1% of volume changes a by 0.21%, b by 0.31% and c by 0.41%, and the angles too.", "The r²SCAN gap changes by −10 meV when squeezed and by +1 meV when stretched. Those make no single slope, as the top of the valence bands moves to another k-point when stretched. The squeezed side alone gives a dE/d ln V of 0.51 eV and the stretched side 0.07, and neither counts as a result.", "The least direct gap changes by +1 meV when squeezed and by −6 meV when stretched, so its dE/d ln V is −0.17 eV and its dE/dP is 1.5 meV per GPa. The two sides differ, so that slope is rough.", "The integral of the spin density's size, which is 0.42 μB per atom, changes by −0.31% when squeezed and by +0.26% when stretched, so d ln m/d ln V is 0.14.", "A slope of under 1 eV in the volume is within the method's error, so even its sign is unsure.", "The remaining notes are on the crystal's structure and ground state.", "The crystal's relaxation began in space group Cmcm with 30 atoms in the primitive cell, and didn't keep that symmetry.", "The magnetic order is undecided, since the lowest states are too close to rank with confidence.", "Without a U, the gap in r²SCAN of a compound with moments on an open d shell can be several times too narrow.", "The ground state leaves out spin–orbit coupling, which is strong on Ru, and can change or remove the moments, and with them the order and any gap."]}, "run_times": {"this_property": ["r²SCAN relaxation in a fixed cell, 7 runs (60 atoms, 48 k-points, spin-polarised): from 81 s (2 steps) to 3.0 min (6 steps) on 16 vCPUs (AMD EPYC), summing to 16 min.", "r²SCAN single point with band energies, 3 runs (60 atoms, 48 k-points, spin-polarised): from 93 s to 97 s (both of those: bands at 30 k-points) on 16 vCPUs (AMD EPYC), summing to 4.8 min.", "Together these used 5.6 vCPU-hours."]}}